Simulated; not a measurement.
{"what": "The passage of one Ag atom through monolayer 1H-MoS₂ with two S vacancies, one in each face and as close as they can be, at 2% biaxial tension.", "series": ["Metals through monolayer 1H-MoS₂ with two S vacancies, one in each face and as close as they can be, at 2% biaxial tension (the metal changes)", "Ag through monolayer 1H-MoS₂ with two S vacancies, one in each face and as close as they can be, under biaxial tension (the strain changes)"], "method": "Plane-wave PAW DFT in our DFT code, with a smooth cutoff about 450 eV, Gaussian smearing of 0.01 eV, a dipole correction and a search for lower electronic states at each minimum and top. Structures, and every value that names no other method, are from r²SCAN+rVV10 on Γ alone, at its own lattice constant. The values of HSE06+rVV10, rev-vdW-DF2, RPBE are single points at those structures, and not their own minima or saddles. HSE06's rVV10 has our DFT code's own fitted damping. RPBE has no dispersion. Each value under energies includes the change that r²SCAN+rVV10 gave on a Γ-centred 3×3 k-mesh. The periodic cell is neutral, with one guest, and the sheet free-standing, with no substrate, metal film or field. Energies are static, with no zero-point or thermal terms, and with collinear spin and no spin–orbit coupling.", "search": "The learned potential PET-MAD-S 1.6 proposed the structures: it dropped the atom on up to ten spots of each face (or of one, where they're alike) and put it at 16 random places in the sheet, all within 2.5 Å of the defect's middle, and relaxed 10 ways through, of which 2 had their minima relaxed in DFT. The minima and tops given here were then relaxed in r²SCAN+rVV10, with every atom free and the cell fixed, the tops by a climbing elastic band. The atom was also dropped into the widest channel in r²SCAN+rVV10 itself. The path is the lowest over all those hops, which may be joined through copies by symmetry. Hops that looked far lower than the highest weren't climbed. No path was tried on which the atom stays behind in place of one of the sheet's, so a lower route may exist.", "lab_check": "The barriers are unchecked, as we found no measured one for a metal's passage through a known opening. Against related measurements, mostly on supported sheets or bulk crystals, r²SCAN+rVV10 missed two of our marks. Taking a top under the free atom's energy plus 0.3 eV as passable, it gave 4 of 5 reported outcomes (3 of them inferred with DFT's help), but not the only one that was blocked, Au at bilayer silica. For K on graphene it gave a binding 46% (0.46 eV) stronger, and a height just over 7% lower, than those on graphite, against marks of 25% and 7%. It met our marks on 6 bond lengths in graphene's holes (1.2% off on average; 4 are EXAFS fits of N-doped carbon powders) and on adatoms' sites and magnetism (5 of 6 right, but not Co's site).", "known_errors": "The search can miss a lower path or minimum. A second one, with other random starts and twice the effort, moved 5 of 58 random cases' barriers by over 0.1 eV: one down by 0.4 eV (53%), and four up by 8 to 14%. Another learned potential led DFT to a barrier over 0.1 eV lower in 2 of 27 (by 4 to 5%), and to such a deeper minimum in 1 of 28 (by 7% of its binding). Cells about twice as large moved 10 barriers by 0.05 eV on average (1.5% of their mean, but 45% of the smallest), and their binding energies by up to 7%, though the cases that depend most on the k-mesh weren't among them. In 4 cases VASP, on the same structures, differed by up to 0.02 eV in the barrier (at most 8%) and up to 0.13 eV in the binding energy (29% of that one).", "definitions": "A minimum counts if the guest has pulled none of the sheet's atoms from its place and lies within 3.3 Å of the defect's axis, or else only where no other was found. A landing is the lowest such one that an atom dropped from that side relaxed into, which can lie within the sheet, or at which the proposed paths stopped at over 2.1 Å from the middle on that side, if the way from there has the same top. A barrier is the path's top over that landing, so it leaves out the energy to get away again afterwards. The binding energy is the free atom's and the empty sheet's, less that of the deepest minimum that counts, which needn't lie on the path. A height is over the sheet's middle plane, as that lies about the atom. The solid metal is fcc Ag.", "empty_sheet": {"cell": "Mo27S52", "unstrained_lattice_constant_A": 3.172, "faces_are_alike": true, "widest_straight_channel_radius_to_the_nuclei_A": 1.77, "cell_moment_muB": {"r²SCAN+rVV10": 0.0, "HSE06+rVV10": 0.0, "rev-vdW-DF2": 0.0, "RPBE": 0.0}, "highest_filled_and_lowest_empty_level_from_the_upper_vacuum_eV": {"r²SCAN+rVV10": [-5.95, -5.02], "HSE06+rVV10": [-6.26, -4.85]}, "about": "This is the lowest form that was found from starts near the plain cut. One whose atoms have hopped to other sites could be lower.", "largest_move_as_the_opening_relaxed_A": 0.18}, "free_atom_moment_muB": {"r²SCAN+rVV10": 1.0, "HSE06+rVV10": 1.0, "rev-vdW-DF2": 1.0, "RPBE": 1.0}, "energies": {"barrier_from_above_eV": {"r²SCAN+rVV10": 2.88, "HSE06+rVV10": 2.51, "rev-vdW-DF2": 2.86, "RPBE": 3.27}, "binding_energy_eV": {"r²SCAN+rVV10": 2.76, "HSE06+rVV10": 2.86, "rev-vdW-DF2": 2.34, "RPBE": 1.58}, "top_over_the_free_atom_eV": {"r²SCAN+rVV10": 0.12, "HSE06+rVV10": -0.34, "rev-vdW-DF2": 0.53, "RPBE": 1.69}, "deepest_minimum_over_the_solid_metal_eV": {"r²SCAN+rVV10": 0.41}, "top_over_the_solid_metal_eV": {"r²SCAN+rVV10": 3.29}, "deepest_minimum_over_an_adatom_on_the_perfect_sheet_eV": {"r²SCAN+rVV10": -1.86, "HSE06+rVV10": -2.04, "rev-vdW-DF2": -1.66, "RPBE": -1.49}, "top_over_an_adatom_on_the_perfect_sheet_eV": {"r²SCAN+rVV10": 1.02, "HSE06+rVV10": 0.47, "rev-vdW-DF2": 1.2, "RPBE": 1.78}}, "agreement": {"barrier_from_above": "The 4 functionals span 0.76 eV (26% of r²SCAN+rVV10's value), and agree on the sign.", "binding_energy": "The 4 functionals span 1.28 eV (46% of r²SCAN+rVV10's value), and agree on the sign.", "top_over_the_free_atom": "The 4 functionals span 2.03 eV (1692% of r²SCAN+rVV10's value), and differ in sign."}, "rates": {"about": "log₁₀ of the passages a second of an atom at the upper landing, by Arrhenius's law with an assumed, and not calculated, attempt frequency of 10¹³ per second. It leaves out getting away on the far side, and the atom's leaving by easier ways.", "at_100_C": {"r²SCAN+rVV10": -25.9, "HSE06+rVV10": -20.9, "rev-vdW-DF2": -25.6, "RPBE": -31.2, "spread_in_decades": 10.3}, "at_400_C": {"r²SCAN+rVV10": -8.6, "HSE06+rVV10": -5.8, "rev-vdW-DF2": -8.4, "RPBE": -11.5, "spread_in_decades": 5.7}}, "landing_from_above": {"height_A": 2.17, "nearest_neighbours_A": {"Mo": [2.79, 2.81, 2.81]}, "guest_hirshfeld_moment_muB": 0.02, "guest_bader_charge_e": 0.13, "largest_move_of_a_sheet_atom_A": 0.12, "cell_moment_muB": {"r²SCAN+rVV10": 1.0, "HSE06+rVV10": 1.0, "rev-vdW-DF2": 1.0, "RPBE": 1.0}, "highest_filled_and_lowest_empty_level_from_the_upper_vacuum_eV": {"r²SCAN+rVV10": [-5.23, -4.71], "HSE06+rVV10": [-5.69, -4.56]}}, "top_of_the_path": {"height_A": 0.0, "nearest_neighbours_A": {"Mo": [2.54, 2.54, 2.6]}, "guest_hirshfeld_moment_muB": 0.09, "guest_bader_charge_e": -0.28, "sheet_bonds_made": ["Mo–S from 4.19 to 2.55 Å", "Mo–S from 4.19 to 2.55 Å"], "largest_move_of_a_sheet_atom_A": 1.64, "cell_moment_muB": {"r²SCAN+rVV10": 1.0, "HSE06+rVV10": 1.0, "rev-vdW-DF2": 1.0, "RPBE": 1.0}, "highest_filled_and_lowest_empty_level_from_the_upper_vacuum_eV": {"r²SCAN+rVV10": [-5.7, -5.09], "HSE06+rVV10": [-5.96, -5.02]}, "energy_of_bending_the_sheet_alone_eV": 3.46}, "path": {"about": "From above to below, in r²SCAN+rVV10, without the finer mesh. Energies count from the landing from above, and the images' include the smearing's entropy.", "steps": [{"minimum_eV": 0.0, "height_A": 2.17, "nearest_neighbours_A": {"Mo": [2.79, 2.81, 2.81]}}, {"hop": "climbed", "top_eV": 2.87, "images_height_A": [2.17, 1.81, 1.48, 0.85, 0.0, -1.08, -1.49, -1.81, -2.17], "images_eV": [0.0, 0.93, 2.42, 2.37, 2.87, 2.25, 2.41, 0.94, 0.0], "images_cell_moment_muB": [1.0, 1.0, 1.0, 1.0, 1.0, 1.0, 1.0, 1.0, 1.0], "its_dips_relaxed": [{"minimum_eV": 2.2, "height_A": -1.3, "nearest_neighbours_A": {"Mo": [2.71, 2.71, 2.79]}}]}, {"minimum_eV": 0.0, "height_A": -2.17, "nearest_neighbours_A": {"Mo": [2.79, 2.81, 2.81]}}], "crosses_this_far_from_the_axis_A": 0.7, "higher_paths_tops_eV": [3.52]}, "structures": {"about": "Cartesian positions in Å, from r²SCAN+rVV10, of the guest and of 24 of the sheet's atoms about its way.", "cell": [[14.561, 8.407, 0.0], [-14.561, 8.407, 0.0], [0.0, 0.0, 17.0]], "empty": ["Mo 3.17 -1.83 0.00", "Mo 1.47 0.85 0.00", "S 3.11 0.02 1.53", "S 3.11 0.02 -1.53", "Mo 4.81 0.94 0.00", "Mo -1.47 0.85 0.00", "Mo -3.22 3.69 0.00", "S -1.57 2.69 1.53", "S -1.57 2.69 -1.53", "Mo 0.00 3.67 0.00", "S 1.57 2.69 1.53", "S 1.57 2.69 -1.53", "Mo 3.22 3.69 0.00", "Mo -1.59 -4.63 0.00", "Mo -3.17 -1.83 0.00", "S -1.54 -2.71 1.53", "S -1.54 -2.71 -1.53", "Mo 1.59 -4.63 0.00", "Mo 0.00 -1.69 0.00", "S 1.54 -2.71 1.53", "S 1.54 -2.71 -1.53", "Mo -4.81 0.94 0.00", "S -3.11 0.02 1.53", "S -3.11 0.02 -1.53"], "landing_from_above": ["Ag 0.04 -0.02 2.18", "Mo 3.19 -1.84 0.00", "Mo 1.52 0.96 0.01", "S 3.15 0.02 1.53", "S 3.13 0.02 -1.52", "Mo 4.82 0.94 0.00", "Mo -1.49 0.86 0.02", "Mo -3.21 3.70 0.00", "S -1.57 2.72 1.54", "S -1.56 2.70 -1.53", "Mo 0.01 3.70 0.01", "S 1.61 2.77 1.55", "S 1.59 2.75 -1.54", "Mo 3.23 3.73 0.00", "Mo -1.61 -4.66 0.00", "Mo -3.20 -1.86 0.01", "S -1.59 -2.77 1.55", "S -1.59 -2.75 -1.54", "Mo 1.59 -4.65 0.00", "Mo -0.07 -1.79 0.01", "S 1.55 -2.74 1.53", "S 1.55 -2.72 -1.52", "Mo -4.81 0.93 0.00", "S -3.14 0.00 1.54", "S -3.12 0.00 -1.53"], "top_of_the_path": ["Ag 0.63 0.36 0.00", "Mo 3.20 -1.95 0.00", "Mo 2.88 1.67 0.00", "S 3.40 -0.09 1.56", "S 3.40 -0.09 -1.57", "Mo 5.15 0.65 0.00", "Mo -1.84 0.97 0.00", "Mo -3.26 3.73 0.00", "S -1.66 2.78 1.55", "S -1.66 2.78 -1.55", "Mo -0.08 3.75 0.00", "S 1.63 2.99 1.57", "S 1.63 2.99 -1.57", "Mo 3.14 4.14 0.00", "Mo -1.70 -4.69 0.00", "Mo -3.24 -1.87 0.00", "S -1.66 -2.83 1.57", "S -1.66 -2.83 -1.57", "Mo 1.60 -4.69 0.00", "Mo -0.08 -2.08 0.00", "S 1.57 -2.83 1.55", "S 1.57 -2.83 -1.55", "Mo -4.90 0.87 0.00", "S -3.28 -0.02 1.57", "S -3.28 -0.03 -1.57"]}, "run_times": ["relaxation with r²SCAN+rVV10 in our DFT code (3 atoms): 6 s on 8 vCPUs (AMD EPYC).", "starting structures, relaxed by the learned potential PET-MAD-S 1.6 (79 atoms): 62 s on 4 vCPUs (AMD EPYC).", "r²SCAN+rVV10 relaxations in our DFT code, with searches for lower electronic states, 18 runs (79 to 80 atoms): 154 to 2,322 s each on 16 vCPUs (AMD EPYC, Intel Xeon).", "a search for resting places and paths, by the learned potential PET-MAD-S 1.6 (80 atoms): 695 s on 8 vCPUs (Intel Xeon).", "r²SCAN+rVV10 climbing elastic band in our DFT code, with a search for lower electronic states at its top, 2 runs (80 atoms): 1,610 to 3,237 s each on 16 vCPUs (Intel Xeon).", "single points in our DFT code, with searches for lower electronic states, by r²SCAN+rVV10, rev-vdW-DF2, RPBE, 4 runs (1 to 80 atoms): 30 to 921 s each on 16 vCPUs (AMD EPYC, Intel Xeon).", "HSE06+rVV10 single point in our DFT code, started from r²SCAN+rVV10's, with searches for lower electronic states, 3 runs (1 to 80 atoms): 14 to 103 s each on one H100.", "single points in our DFT code, with searches for lower electronic states, by r²SCAN+rVV10 (79 atoms): 559 s on 16 vCPUs (AMD EPYC).", "HSE06+rVV10 single point in our DFT code, started from r²SCAN+rVV10's, with searches for lower electronic states (79 atoms): 44 s on one H200.", "r²SCAN+rVV10 relaxation of the solid metal in our DFT code (1 atoms): 7 s on 8 vCPUs (AMD EPYC)."]}